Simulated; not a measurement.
{"formula": "LaCr2P2", "space_group": "I4/mmm", "property": "orbital make-up of the electronic states", "method": {"name": "r²SCAN, with Löwdin's projections of the states", "program": "our DFT code", "known_error": "In our tests on 61 crystals, our DFT code and VASP agreed within 0.05 eV on a centre and 1 point on a share nine times in ten, but another choice of orbitals often changes a share by 10 to 60% of itself, and typically moves a centre by 0.1 eV, or by 0.3 for an early metal's d and 0.7 for a metal's p."}, "notes": ["Our DFT code projects the states on free atoms' orbitals, made orthogonal by Löwdin's method, and our own script averages over energy, so counts and shares are approximate.", "A shell's centre is the mean energy of the middle 80% of its filled states, over all its element's atoms, and its marks are the means around their 10% and 90% points. Its count includes its share of the bonds, so a formally empty shell has one too.", "Energies are from the Fermi level, and states are counted down to −12 eV, or −17 for La 5d, Cr 3d and P 3p. A shell may have gaps between its marks, so its centre is a mean and needn't be a level. Weight in a distant band can pull a mark far out, and the centre too.", "Densities of states are of both spins, and are converged to about 5%, except beside narrow peaks and in dips. Those at the Fermi level are averaged over about 0.1 eV, so beside a steep edge they take in its tail.", "The rest of the states lies in shells that aren't named, such as most elements' outer s, or in no orbital, as between the atoms. Most metals' empty p shells aren't projected on, so their neighbours' counts and shares take in part of that weight.", "The d shell of La is wide enough to take in part of the neighbours' states, so its weight in the filled states and at the Fermi level can be too high.", "The f shell of La is empty in the free atom, so its count is mixed in from other states, and its weight in the filled states and at the Fermi level depends much on the projection.", "The remaining notes are on the crystal's structure and ground state.", "r²SCAN puts the magnetic metals Cr, Fe and Co too low in energy beside many of their compounds, so one that has been made can seem unstable, most of all where that element is among its competing phases.", "r²SCAN can give a metal moments that are too large, or that the real one lacks, and can choose the wrong order.", "r²SCAN's large moments on Cr made several metals' volumes over 5% too large in our tests."], "values": {"filled_shells": {"La 5d": {"electrons_per_atom": 2.1, "centre_eV": null, "lower_mark_eV": null, "upper_mark_eV": -0.5}, "La 4f": {"electrons_per_atom": 0.2, "centre_eV": -1.88, "lower_mark_eV": -5.3, "upper_mark_eV": -0.3}, "Cr 3d": {"electrons_per_atom": 5.1, "centre_eV": -2.29, "lower_mark_eV": -4.8, "upper_mark_eV": -0.7}, "P 3p": {"electrons_per_atom": 3.8, "centre_eV": -3.88, "lower_mark_eV": -5.4, "upper_mark_eV": -1.5}}, "states_at_the_fermi_level_per_eV_per_atom": 0.49, "mean_states_per_eV_per_atom_in_ranges_from_the_fermi_level": {"−1.5 to 0 eV": 0.63, "−0.3 to 0 eV": 0.41, "0 to 0.3 eV": 0.53, "0 to 1.5 eV": 0.67}, "shares_at_the_fermi_level_percent": {"Cr 3d": 45, "La 5d": 30, "P 3p": 15, "La 4f": 3, "the rest": 7}, "states_at_the_fermi_level_per_eV_per_atom_of_its_element": {"La 5d": 0.72, "La 4f": 0.078, "Cr 3d": 0.55, "P 3p": 0.19}}, "structure": {"cell": {"a": 3.928, "c": 11.724}, "sites": [["La", "2a", 0, 0, 0], ["Cr", "4d", 0, 0.5, 0.25], ["P", "4e", 0, 0, 0.3673]], "relaxed_in": "r²SCAN", "starting_structure": "a calculated one from the Alexandria database"}, "ground_state": {"method": "r²SCAN", "program": "our DFT code", "energy_above_hull_meV_per_atom": 20, "magnetic_order": "antiferromagnetic"}, "notes_on_the_results": {"notes": ["Part of La 5d lies far down, among the s bands, which pull its lower mark down to −9.0 eV, and can pull its centre too, which comes out at −3.14 eV, so neither is given as a value.", "Within 1.5 eV of the Fermi level the density of states, per eV and atom and averaged over about 0.1 eV, is highest (1.24) at +1.45 eV. Within 1.5 eV of the Fermi level it is lowest (0.30) at +0.40 eV."]}, "run_times": {"this_property": ["Our DFT code, r²SCAN single point with density of states (10 atoms, 243 k-points, 1,734-point k-mesh for the density of states, spin-polarised): 19 s on 16 vCPUs (AMD EPYC)."]}}